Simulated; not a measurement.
{"formula": "C14H10AgN5O3S2", "space_group": "P2/c", "property": "spin–orbit splittings at the band edges", "method": {"name": "r²SCAN with spin–orbit coupling", "program": "dft", "known_error": "In our tests on 11 semiconductors with no atom heavier than tellurium, r²SCAN's split-off energies were typically 5% under the measured ones (in Carrier and Wei, arXiv:cond-mat/0403409), while its gaps are usually too narrow, and its spin splittings have had only one test against measurement (Sakano et al., arXiv:1205.3005)."}, "notes": ["The bands, and so the gap, were made self-consistent with spin–orbit coupling, with no atom moved.", "The crystal has an inversion, which with time reversal keeps every level twofold, so no band's spins are split.", "Coordinates of k are in the reciprocal axes of the conventional cell.", "The remaining notes are on the crystal's structure and ground state.", "r²SCAN+rVV10 puts Cu's and Ag's filled d levels too high, so such a compound's gap is typically 0.6 to 1.1 eV too narrow, and can close."], "structure": {"cell": {"a": 3.665, "b": 7.841, "c": 25.861, "beta": 94.69}, "sites": [["Ag", "2e", 0, 0.1222, 0.25], ["C", "4g", 0.0141, 0.4867, 0.0739], ["C", "4g", 0.0495, 0.4576, 0.5241], ["C", "4g", 0.1242, 0.3931, 0.6126], ["C", "4g", 0.2443, 0.2451, 0.5918], ["C", "4g", 0.3406, 0.0669, 0.1032], ["C", "4g", 0.4389, 0.1023, 0.8331], ["C", "4g", 0.4992, 0.1619, 0.3571], ["O", "2e", 0, 0.6731, 0.25], ["O", "4g", 0.1589, 0.4329, 0.2873], ["N", "2e", 0, 0.5133, 0.25], ["N", "4g", 0.3617, 0.0552, 0.3179], ["N", "4g", 0.3783, 0.1014, 0.6189], ["H", "4g", 0.0994, 0.3633, 0.4175], ["H", "4g", 0.106, 0.4137, 0.6537], ["H", "4g", 0.1974, 0.1, 0.0665], ["H", "4g", 0.365, 0.2169, 0.8114], ["H", "4g", 0.477, 0.2983, 0.3531], ["S", "4g", 0.23, 0.2527, 0.5248]], "relaxed_in": "r²SCAN+rVV10", "starting_structure": "a measured one from the Crystallography Open Database"}, "values": {"r²SCAN_gap_without_the_coupling_eV": 2.25, "r²SCAN_gap_with_the_coupling_eV": 2.24, "valence_top_at": "zone-boundary point k = (0, 0.5, 0)", "conduction_bottom_at": "zone-boundary point k = (0.5, 0.5, 0)", "valence_spin_splitting_meV": 0, "valence_spin_splitting_coefficient_α_eV_Å": 0, "conduction_spin_splitting_meV": 0, "conduction_spin_splitting_coefficient_α_eV_Å": 0}, "ground_state": {"method": "r²SCAN+rVV10", "program": "dft", "energy_above_hull_meV_per_atom": 380, "magnetic_order": "none"}, "notes_on_the_results": {"notes": ["Without the coupling, neither edge is a threefold level that lies clear of the other bands, so no split-off energy is given.", "The remaining notes are on the crystal's structure and ground state.", "Its volume ends 6% smaller than in the measured structure from which it began. The calculation leaves out thermal and zero-point expansion."]}, "run_times": {"this_property": ["r²SCAN single point, 2 runs (70 atoms): 9 s (21 k-points) and 25 s (64 k-points) on 16 vCPUs (AMD EPYC).", "r²SCAN single point with band energies, 2 runs (70 atoms, 21 k-points): 21 s (bands at 26 k-points) and 26 s (bands at 47 k-points) on 16 vCPUs (AMD EPYC).", "r²SCAN+SOC single point with band energies (70 atoms, 21 k-points, with a search for the band edges over many further k-points): 36 s on 16 vCPUs (AMD EPYC).", "Together these used 31 vCPU-minutes."]}}